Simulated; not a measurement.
{"formula": "ZrRh2", "space_group": "Pnma", "property": "relaxed structure and formation energy", "method": {"name": "r²SCAN", "program": "dft", "known_error": "On alloys and other crystals with few anions or none in our tests, it missed measured formation enthalpies by 0.05 eV per atom and volumes by 1.5% on average. Its competing phases and elements may have used any of our builds. Put on one zero, their energies agreed within 0.13 meV per atom in nine of ten, but about one magnetic run in fifty ended in another state."}, "notes": ["A learned potential took the relaxation's first steps, and DFT finished it. No distortion of lower symmetry was looked for, except any that an order of spins or orbitals brings, so the crystal may be unstable against one.", "The hull is built from a list of measured and predicted phases of these elements, in the same method. Most of those were relaxed by a learned potential and then loosely by DFT, which in a few left the potential's cell as it was.", "In our tests the cohesive energies of 22 transition metals missed by 0.4 eV per atom on average, and a compound carries its elements' errors in proportion.", "The states at the Fermi level are averaged over about 0.1 eV.", "A label such as Rh1 counts that element's sites, in the structure's order.", "The formation energy is relative to ω-Zr (lower in r²SCAN than its usual form) and fcc Rh."], "structure": {"cell": {"a": 5.492, "b": 4.304, "c": 8.16}, "sites": [["Zr", "4c", 0.1859, 0.25, 0.107], ["Rh", "4c", 0.0498, 0.25, 0.7733], ["Rh", "4c", 0.1705, 0.25, 0.4369]], "relaxed_in": "r²SCAN", "before_relaxation": {"source": "a calculated one from the Open Quantum Materials Database", "space_group": "Pnma", "cell": {"a": 5.519, "b": 4.316, "c": 8.23}, "sites": [["Zr", "4c", 0.1863, 0.25, 0.1069], ["Rh", "4c", 0.0497, 0.25, 0.7716], ["Rh", "4c", 0.1726, 0.25, 0.4359]]}}, "values": {"formation_energy_eV_per_atom": -0.801, "energy_above_hull_meV_per_atom": 22, "cohesive_energy_eV_per_atom": 6.33, "band_gap_eV": 0.0, "states_at_fermi_level_per_eV_per_atom": 0.53, "unenhanced_sommerfeld_coefficient_mJ_per_K2_per_mol_of_atoms": 1.24, "density_g_per_cm3": 10.23, "volume_Å3_per_atom": 16.08, "magnetic_order": "none", "dimensions_of_bonding": 3, "is_polar": false, "nearest_neighbours_Å": {"Zr–Rh": 2.68}, "neighbours": {"Zr": "10 Rh at 2.68 to 2.93 Å and 2 Zr at 3.44 Å", "Rh1": "5 Zr (2 at 2.69, 1 at 2.82 and 2 at 2.93 Å) and 8 Rh at 2.77 to 3.15 Å", "Rh2": "5 Zr (2 at 2.68, 2 at 2.69 and 1 at 2.85 Å) and 8 Rh at 2.82 to 3.15 Å"}, "lowest_mixture_of_other_formulas": [{"formula": "Zr3Rh5", "space_group": "Cmcm", "share_of_atoms": 0.667, "formation_energy_eV_per_atom": -0.865, "structure_is_from": "the Materials Project"}, {"formula": "ZrRh3", "space_group": "Pm-3m", "share_of_atoms": 0.333, "formation_energy_eV_per_atom": -0.74, "structure_is_from": "the Materials Project"}], "energy_above_that_mixture_meV_per_atom": 22}, "notes_on_the_results": {"notes": ["Learned potentials relaxed some other structures of this formula and put them higher, and DFT didn't calculate them. The nearest is in space group Fd-3m, and is estimated to lie about 135 meV per atom higher.", "The relaxed crystal is itself among the listed phases, one from OQMD.", "No lower state came from starting with parallel spins."]}, "run_times": {"relaxation_and_ground_state": ["The learned potential PET-MAD, first guess at the structure, which DFT may not use (12 atoms): 9 s on 4 vCPUs (AMD EPYC).", "r²SCAN single point, 4 runs (12 atoms): from 12 s (180 k-points, light settings) to 28 s (180 k-points, spin-polarised, light settings) on 4 vCPUs (AMD EPYC), summing to 81 s.", "r²SCAN single point (12 atoms, 480 k-points): 10 s on 16 vCPUs (AMD EPYC).", "r²SCAN relaxation (12 atoms, 210 k-points, 7 steps): 11 s on 16 vCPUs (AMD EPYC).", "r²SCAN single point with band energies (12 atoms, 240 k-points, bands at 212 k-points): 12 s on 16 vCPUs (AMD EPYC).", "Together these used 15 vCPU-minutes."]}}